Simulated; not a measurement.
{"formula": "La8Ge3Se5", "space_group": "R-3m", "property": "surface energy and work function", "of": {"face": "(0 1 -1 2)", "terminations": ["La4GeSe3, with La4Ge2Se2 at 3.08 Å beneath it as cut", "La4Ge2Se2, with La4GeSe3 at 3.08 Å beneath it as cut"]}, "method": {"name": "r²SCAN+rVV10 on a slab", "program": "dft", "known_error": "In our r²SCAN tests, work functions were 0.2 eV too low on average and up to 0.7 (37 faces of 16 crystals), and five elements' mean surface energies within 21% of measurement; compounds' are untested."}, "notes": ["The surface stress is rough: in our test on one face of a metal, it went from 0.8 to 1.9 N/m with the mesh and the thickness.", "The cut breaks 6.6 La–Se (3.08 to 3.14 Å) and 3.9 La–Ge (3.03 to 3.05 Å) bonds per nm², for the two new faces together.", "The slab's two sides differ, so its energy and stress are their means, and any pair of numbers is in the order of the terminations.", "The slab is bare and stoichiometric. A learned potential (PET-OMat) chose its cut and starting positions, from which r²SCAN+rVV10 relaxed it, with its middle held. A reconstruction may have been missed, and no other thickness was tried."], "structure": {"cell": {"a": 8.727, "c": 21.345}, "sites": [["La", "6c", 0, 0, 0.2472], ["La", "18h", 0.1638, 0.8362, 0.0862], ["Ge", "9d", 0.5, 0, 0.5], ["Se", "3a", 0, 0, 0], ["Se", "3b", 0, 0, 0.5], ["Se", "9e", 0.5, 0, 0]], "relaxed_in": "r²SCAN+rVV10", "starting_structure": "a guess, made by putting other elements into another crystal's structure, and relaxing or resizing it with learned potentials", "slab": {"atoms": 32, "thickness_A": 12.3, "surface_cell": {"a": 8.72, "b": 8.73, "gamma": 90.0}}}, "values": {"mean_surface_energy_J_per_m2": 0.77, "work_function_eV": [2.85, 3.13], "mean_tensile_surface_stress_averaged_over_directions_N_per_m": 0.9, "outer_atoms_move_out_from_slab_middle_A": [{"La": -0.14, "Se": 0.06, "Ge": 0.05}, {"La": -0.09, "Se": 0.01, "Ge": -0.03}]}, "ground_state": {"method": "r²SCAN+rVV10", "program": "dft", "energy_above_hull_meV_per_atom": 4, "magnetic_order": "none"}, "run_times": {"this_property": ["The learned potential PET-OMat, first guess at the structure, which DFT may not use (16 atoms): 8 s on 4 vCPUs (AMD EPYC).", "The learned potential PET-OMat, screening and relaxations of candidate slabs, 3 runs (at most 112 atoms): from 30 s (1 face) to 3.0 min (12 faces) on 16 vCPUs, summing to 4.2 min.", "r²SCAN+rVV10 relaxation in a fixed cell, 4 runs (32 atoms, 25 k-points, cell with vacuum): from 2.4 min (4 steps) to 3.6 min (5 steps) on 16 vCPUs (Intel Xeon), summing to 12 min.", "r²SCAN+rVV10 single point, 7 runs: from 74 s (16 atoms, 490 k-points) to 3.3 min (32 atoms, 49 k-points, cell with vacuum) on 16 vCPUs (Intel Xeon), summing to 15 min.", "Together these used 8.3 vCPU-hours.", "These runs were for 4 cuts of its faces together."]}}